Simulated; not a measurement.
{"formula": "Pt2Sn", "space_group": "I4/mmm", "property": "Mössbauer parameters", "of": {"nucleus": "119Sn"}, "method": {"name": "r²SCAN", "program": "dft", "known_error": "In our tests its isomer shifts missed 27 measured ones by 0.12 mm/s on average, and its splittings were typically a quarter off, and too large for tin(II)."}, "notes": ["The parameters are for atoms at rest. Velocities are for the γ ray of 23.87 keV. The splitting has the sign of eQVzz, for the excited level's tabulated quadrupole moment Q of −132 mb (Stone, IAEA, INDC(NDS)-0833, 2021).", "The isomer shift is against CaSnO₃ or SnO₂, from the density at the nucleus by a straight line that is fitted to the measured shifts of 27 sites. How well it ranks similar crystals hasn't been tested.", "Spin–orbit coupling is left out, which can move the gradients at and beside Pt and Sn. In our tests it moved some heavy elements' by next to nothing, and Bi's in Bi₂Se₃ by over half."], "structure": {"cell": {"a": 3.961, "c": 7.372}, "sites": [["Pt", "4d", 0, 0.5, 0.25], ["Sn", "2a", 0, 0, 0]], "relaxed_in": "r²SCAN", "starting_structure": "a calculated one from the Alexandria database"}, "values": {"sites": {"Sn": {"isomer_shift_mm_per_s": 1.41, "quadrupole_splitting_mm_per_s": 0.76, "Vzz_1e21_V_per_m2": -9.18, "asymmetry": 0, "Vzz_axis": "along c"}}}, "ground_state": {"method": "r²SCAN", "program": "dft", "energy_above_hull_meV_per_atom": 58, "magnetic_order": "none"}, "notes_on_the_results": {"notes": ["By Löwdin's projections, Sn's valence shell holds 1.42 s and 2.65 p electrons, of which the p orbital along the axis of Vzz holds 0.98 electrons, and the two across it 0.83 each on average. These counts move charge from anions to cations, so they compare only between sites with like neighbours, and to about 0.03 electron. In our tests an imbalance of under 0.2 electron followed the gradient poorly. In a few test crystals an s electron was worth about +3.6 mm/s of shift, and a p electron −0.4."]}, "run_times": {"this_property": ["r²SCAN single point with electric field gradients (3 atoms, 18,000 k-points): 14 s on 16 vCPUs (Intel Xeon).", "r²SCAN single point with electric field gradients (3 atoms, 6,912 k-points): 28 s on 4 vCPUs (Intel Xeon).", "r²SCAN single point (3 atoms, 3,456 k-points): 17 s on 4 vCPUs (Intel Xeon).", "Together these used 6.7 vCPU-minutes."]}}